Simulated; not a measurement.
{"formula": "MgPd2Ag2", "space_group": "C2/m", "property": "electric field gradients and quadrupole couplings", "method": {"name": "r²SCAN", "program": "our DFT code", "known_error": "In our tests on 74 crystals, 83 quadrupole couplings of various elements lay typically 10% from the measured ones, and within 25% four times in five, though small ones can be far off."}, "notes": ["The gradients are for atoms at rest. Vzz is the tensor's principal value of largest size. A coupling is the size of eQVzz/h, for the isotope's tabulated quadrupole moment Q (Stone, IAEA, INDC(NDS)-0833, 2021).", "The gradient at Pd is what is left of large parts that cancel. In our repeats of gradients over 0.3 × 10²¹ V/m² that passed our other checks, our DFT code's and VASP's sizes differed by over a quarter at 3 of 36 sites of Pd and 12 of 55 of Pt."], "caution": "Some of these results are doubtful; see the notes after them.", "values": {"sites": {"Mg": {"Vzz_1e21_V_per_m2": 0.69, "asymmetry": 0.06, "Vzz_axis": "at 78° to its shortest bond (to Pd)", "isotope": "25Mg", "quadrupole_coupling_size_MHz": 3.3, "highest_NQR_line_MHz": 0.989}, "Pd": {"Vzz_1e21_V_per_m2": -2.87, "asymmetry": 0.97, "isotope": "105Pd", "quadrupole_coupling_size_MHz": 45.7, "highest_NQR_line_MHz": 12.2}, "Ag": {"Vzz_1e21_V_per_m2": -1.24, "asymmetry": 0.32}}}, "structure": {"cell": {"a": 8.77, "b": 4.035, "c": 6.206, "beta": 132.56}, "sites": [["Mg", "2a", 0, 0, 0], ["Pd", "4i", 0.4021, 0, 0.1965], ["Ag", "4i", 0.1973, 0, 0.6012]], "relaxed_in": "r²SCAN", "starting_structure": "a calculated one from the Alexandria database"}, "ground_state": {"method": "r²SCAN", "program": "our DFT code", "energy_above_hull_meV_per_atom": 55, "magnetic_order": "none"}, "notes_on_the_results": {"notes": ["At Pd and Ag, a coarser mesh of k-points may change the gradient by up to a quarter, or by 0.04 × 10²¹ V/m² where it is small.", "Where the asymmetry is near 1, Vzz's sign and axis say little."]}, "run_times": {"this_property": ["Our DFT code, r²SCAN single point with electric field gradients, 2 runs (5 atoms): 13 s (2,376 k-points) and 27 s (5,324 k-points) on 16 vCPUs (AMD EPYC)."]}}